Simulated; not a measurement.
{"formula": "KAlVCl6", "space_group": "P-31c", "property": "magnetic ground state among collinear orders", "method": {"name": "r²SCAN+U+rVV10 (U = 1 eV on V)", "program": "dft", "known_error": "On oxides and halides with a U in our tests, it told rightly whether a magnet has a net moment or is an antiferromagnet in 158 of 184, missed measured ordered moments by 0.3 μB on average, and gave an order to 10 of 11 that really have none. Its competing phases and elements may have used any of our builds. Put on one zero, their energies agreed within 0.13 meV per atom in nine of ten, but about one magnetic run in fifty ended in another state."}, "notes": ["The moments are spins alone, and a site's is that within a sphere whose radius is about 0.4 of its atom's shortest bond.", "In our tests on five chlorides and bromides, the gap in r²SCAN with a U was up to 1.5 eV too narrow.", "The nearest spins form triangles, whose three spins can't all be opposed. So a non-collinear order, which this search leaves out, may be lower."], "caution": "Some of these results are doubtful; see the notes after them.", "values": {"magnetic_order": "antiferromagnetic", "kind_of_order_is_decided_in_this_method": true, "net_moment_μB_per_formula_unit": 0.0, "site_moments_μB": {"V": [2.48, -2.48]}, "list_of_orders": [{"order": "the ground state's order (spins opposed in 2/3 of the V–V pairs at 6.26 Å and 1/3 at 7.70 Å)", "energy_meV_per_magnetic_atom": -1.2}, {"order": "spins opposed in 2/3 of the V–V pairs at 6.26 Å and half at 7.70 Å", "energy_meV_per_magnetic_atom": -1.2}, {"order": "spins opposed in 2/3 of the V–V pairs at 6.26 Å and 2/3 at 7.70 Å", "energy_meV_per_magnetic_atom": -1.2}, {"order": "parallel spins", "energy_meV_per_magnetic_atom": 0}]}, "structure": {"cell": {"a": 6.256, "c": 13.603}, "sites": [["K", "2b", 0, 0, 0], ["Al", "2c", "1/3", "2/3", 0.25], ["V", "2d", "2/3", "1/3", 0.25], ["Cl", "12i", 0.0183, 0.3742, 0.1509]], "relaxed_in": "r²SCAN+U+rVV10 (U = 1 eV on V)", "starting_structure": "a calculated one from the Alexandria database"}, "ground_state": {"method": "r²SCAN+U+rVV10", "program": "dft", "energy_above_hull_meV_per_atom": 46}, "notes_on_the_results": {"notes": ["By their coarse meshes of k-points, the list's energies can be several meV off.", "Spins are opposed in 2/3 of the V–V pairs at 6.26 Å and in 1/3 at 7.70 Å. The spins form (100) layers 1.8 to 3.6 Å apart, two up and two down. With its spins parallel, the net moment is 3.00 μB per formula unit, which counts the spin outside the spheres too.", "This is the lowest state found from seven collinear starts. The list's distances and energies, per V, are from rougher runs with fewer k-points, on the structure relaxed from parallel spins. With the full k-points, and relaxed only where that promised a gain, this state lies 1.2 meV per V below parallel spins. Relaxing this order promised next to no gain, so its structure is the one to which the parallel start relaxed. The list leaves out further states, from 0.0 up."]}}